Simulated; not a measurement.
{"formula": "CaS3O10", "space_group": "P2_1/c", "property": "point defect", "of": {"defect": "Ca vacancy"}, "method": {"name": "r²SCAN supercell at one k-point, searched from several starting structures in PBEsol, corrected for its size, and set against HSE06's band edges", "program": "VASP 6.6.1, with our DFT code for the band edges and the permittivity, and pydefect 0.10.1 for the correction", "known_error": "This sort of defect wasn't checked systematically, but donors' levels deeper than 0.1 eV were 0.4 eV from measured ones on average, and anion vacancies' 0.6 eV, and localised holes were up to 0.8 eV too deep; formation energies were 0.5 eV off for Schottky and Frenkel pairs, nearly all in halides, and a like calculation of neutral oxygen vacancies was 0.8 eV off."}, "notes": ["Charges from +2 to −2 were calculated, in a supercell of 112 atoms whose images lie 12.4 Å apart. There, at one mean-value k-point, away from Γ, VASP relaxed 55 defect structures with PBEsol, and then, with r²SCAN, the best at each charge that the defect held. A relaxation stops, often at its first step in the second functional, once it is predicted to gain under 4 meV more in the first or 8 meV in the second, and that gain is counted. One that runs out of steps may have up to 50 meV left. The size correction (after Kumagai and Oba) uses a static permittivity of 5.3 to 6.1 by axis.", "The remaining notes are on the crystal's structure and ground state.", "The gap in r²SCAN is typically 20 to 30% too narrow, by our tests."], "caution": "Some of these results are doubtful; see the notes after them.", "structure": {"cell": {"a": 8.425, "b": 9.075, "c": 12.935, "beta": 128.83}, "sites": [["Ca", "4e", 0.2259, 0.2253, 0.0228], ["S", "4e", 0.0556, 0.0763, 0.2128], ["S", "4e", 0.2961, 0.612, 0.1388], ["S", "4e", 0.3533, 0.6645, 0.502], ["O", "4e", 0.0078, 0.5759, 0.6728], ["O", "4e", 0.0918, 0.6552, 0.0795], ["O", "4e", 0.1182, 0.1609, 0.1497], ["O", "4e", 0.1646, 0.1045, 0.3511], ["O", "4e", 0.1784, 0.6497, 0.3488], ["O", "4e", 0.3196, 0.5644, 0.5716], ["O", "4e", 0.328, 0.0423, 0.6338], ["O", "4e", 0.3299, 0.6721, 0.0273], ["O", "4e", 0.4526, 0.6863, 0.26], ["O", "4e", 0.4608, 0.1578, 0.9793]], "relaxed_in": "r²SCAN", "starting_structure": "a calculated one from the Materials Project"}, "values": {"host_band_gap_eV": 7.28, "stable_charges": [0, -1, -2], "further_charges_may_be_stable": true, "transition_levels": [{"charges": "0/-1", "above_valence_band_eV": null, "below_conduction_band_eV": null}, {"charges": "-1/-2", "above_valence_band_eV": 2.87, "below_conduction_band_eV": 4.41, "kind": "hole localised at the defect"}], "formation_energy_with_fermi_level_at_valence_band_top_eV": {"0": null, "-1": 3.82, "-2": 6.68}, "formation_energy_with_fermi_level_in_mid_gap_eV": -0.6, "growth_for_these_energies": {"favours_the_defect": "most", "chemical_potentials_from_elements_at_0_K_eV": {"Ca": -9.44}, "in_equilibrium_with": ["O₂ gas at 1000 K and 1 bar", "solid SO₃ from the Materials Project"]}, "opposite_growth": {"chemical_potentials_from_elements_at_0_K_eV": {"Ca": -8.14}, "in_equilibrium_with": ["elemental S", "solid CaS₂O₇ (structure by analogy)"], "adds_to_formation_energy_eV": 1.3}, "unpaired_electrons": {"-1": 1, "-2": 0}, "capture_of_a_carrier": {"charge_before": -1, "captures": "electron", "zero_phonon_line_eV": 4.41, "relaxation_energy_eV": 1.47, "mean_phonon_energy_meV": 96, "huang_rhys_factor": 15.4, "classical_barrier_to_nonradiative_capture_eV": 1.48, "emission_peak_if_radiative_eV": 2.95, "emission_width_at_300_K_eV": 0.9}}, "ground_state": {"method": "r²SCAN", "program": "our DFT code", "energy_above_hull_meV_per_atom": 0, "magnetic_order": "none"}, "notes_on_the_results": {"notes": ["Aligned by the mean electrostatic potential, HSE06's valence-band top lies 0.86 eV below r²SCAN's, and its conduction-band bottom 0.53 eV above r²SCAN's, whose gap is 5.89 eV with the supercell's settings. Unless it is said below, a deep level stays put while those edges move, so its depth changes by that edge's shift.", "The level (0/−1) isn't given: a further hole may well be held like the one before it, but this method can't show how deeply. At the level (−1/−2) the hole is localised on a single O (one with 1 S neighbour). Its energy is taken from the orbital that it empties, in the distorted cell with that orbital filled, since r²SCAN would spread it out, and moves with the valence-band top from r²SCAN to HSE06. It isn't known whether the defect can turn positive.", "At a charge of −2, its 8 nearest O (at first 2.38 to 2.70 Å away) move by 0.1 to 0.3 Å outwards. At a charge of −1 the defect has the localised hole. 70% of its orbital is on one O, with 29% in all on two more O nearby. The first O's bond to S, of 1.41 Å, lengthens by 0.08 Å. Another bond of 1.78 Å, between one O and one S, shortens by 0.19 Å.", "At a charge of 0 it or the atoms near it can rearrange, but the best such structure that was found misses being stable by 0.30 eV where it comes nearest: one O atom nearby moves 1.6 Å, and then has 1 O at 1.48 Å and 1 S at 1.63 Å, while 3 other O atoms move 0.9 to 1.5 Å.", "At a charge of −1 the defect can capture an electron from the conduction-band bottom, which frees 4.41 eV. The atoms then move, by 2.9 amu^½ Å in mass-weighted distance, and give 1.47 eV to phonons, so the emission peaks at 2.95 eV. Of that relaxation, 0.30 eV is the correction for the cell's size, mostly for the ions' polarisation beyond it. The motion and its forces are only those within the cell. By the forces that set off that motion, the phonons' mean energy is 96 meV, and so the Huang–Rhys factor is 15. That makes the band 0.88 eV wide at half its height in the cold, and 0.90 eV at 300 K. The two states' parabolas cross 1.5 eV up, which is the classical barrier to capture without light. Any error in HSE06's gap passes into these energies. Stiff modes rule the phonons' mean energy, so the Huang–Rhys factor is a lower bound. The electron is taken from its band's edge, though by this method it first traps itself in this crystal, by 3.62 eV, which would lower the zero-phonon line by as much. In our tests in GaN, this method's emission peaks were 0.15 to 0.9 eV too low.", "At a charge of +2 and 0 at least one starting structure didn't settle, or rearranged the whole cell, and is left out. At a charge of 0 or above, the vacancy's holes can bond the anions around it in many ways. So further starting structures brought those anions together, or moved one towards the empty site. The most promising new structures, if any, were also relaxed in r²SCAN, and count where it finds them clearly lower. A still lower one isn't ruled out.", "These further numbers aren't settled. A state at a charge of +1 isn't counted, since this method can't put a further, loosely held hole on the same footing as the trapped first one. If it is counted, then by r²SCAN's own states, at +1, 0, −1 and −2, without the trapped one, (+1/0) lies 0.03 eV above the valence-band top, (0/−2) lies 1.41 eV above the valence-band top and the metastable (0/−1) lies 1.78 eV above the valence-band top. A carrier in a wide orbital is counted from its band edge there, and moves with it from r²SCAN to HSE06. The energy of so spread a hole depends on the cell. At its one k-point, the perfect crystal's highest filled level lies 0.03 eV below the valence-band top.", "By this method a hole also traps itself in the perfect crystal, by 1.12 eV, so no more than the rest of its depth binds it to the defect.", "These numbers aren't settled, and are only for information. With the Fermi level at the valence-band top, the formation energy came out at 3.57 eV or less at a charge of 0. A bound isn't a run's energy, but that of the next charge with a weakly bound carrier added.", "O₂ is taken as no richer than at 1000 K and 1 bar, and all else is at 0 K. With the Fermi level less than 3.94 eV below the conduction-band bottom its energy is below zero, so it would form until it had pushed the Fermi level back.", "Only the nearest neighbours are listed, so longer bonds may be left out. HSE06 often makes so wide a gap too narrow, by a few tenths of an eV or, in the widest, by over 2 eV, so levels may lie further from one edge or both than is given, and one just inside the true gap may be missed. The edges' error also passes into the formation energies of charged states, and of those with a shallow or localised carrier."]}, "run_times": {"this_property": ["Our DFT code, r²SCAN single point (56 atoms, 12 k-points): 20 s on 4 vCPUs (Intel Xeon 6975P-C).", "Our DFT code, HSE06 single point with band energies (56 atoms, 8 k-points, bands at 1 k-point): 3.1 min on 32 vCPUs (AMD EPYC).", "Our DFT code, r²SCAN single point with band energies (56 atoms, 36 k-points, bands at 4 k-points): 16 s on 16 vCPUs (AMD EPYC).", "Our DFT code, r²SCAN DFPT Γ-point phonons, permittivity and Born charges with their ground state (56 atoms, 12 k-points, further k-points of its own for the field's response): 3.6 min on 16 vCPUs (AMD EPYC).", "pydefect, finite-size charge corrections, 39 runs: 2 to 3 s each on 4 vCPUs, summing to 84 s.", "Its runs, timed or not, include those on the perfect crystal, and any on an element, but not those behind its hull of competing phases."]}}